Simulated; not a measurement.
{"formula": "Y3Cu2Au4", "space_group": "C2/m", "property": "optical response and colour of a metal", "method": {"name": "r²SCAN", "program": "dft", "known_error": "In our tests on 21 metals, its reflectance near 633 nm missed the measured one by 4 percentage points in the median, but by 19 to 28 in copper, TiN and AuAl₂, and in an earlier test by 38 in VN."}, "notes": ["The spectrum is that of independent particles, without local fields or spin–orbit coupling. The free electrons' damping isn't calculated, but taken as 0.1 eV. The transitions between bands are smeared by 0.1 eV, and their lifetimes, which would smooth peaks and dips, are left out.", "A reflectance is a flat surface's at normal incidence, and the colour is that of its mirror reflection in daylight. They and ε are means over polarisations. The film is free-standing and has that mean ε, and the sunlight is AM1.5G. The sphere is far smaller than the wavelength, and a value for a range is a mean over photon energy.", "r²SCAN puts the filled d bands of Cu and Au too high, so any transitions from them begin too low, in a true metal by some tenths of an eV.", "The lowest plasmon is taken as the first energy at which ε₁ rises through zero with an ε₂ under 2, or under 5 if that zero is sharp. The strongest peak of energy loss can lie far higher. Over 8 eV ε₁ often grazes zero, so the plasmon can be many eV wide, and another zero could have counted. Its energy hasn't been tested against measurement."], "structure": {"cell": {"a": 10.571, "b": 4.47, "c": 8.6, "beta": 114.53}, "sites": [["Y", "2a", 0, 0, 0], ["Y", "4i", 0.3332, 0, 0.3342], ["Cu", "4i", 0.3906, 0, 0.7178], ["Au", "4i", 0.0605, 0, 0.3845], ["Au", "4i", 0.2857, 0, 0.9337]], "relaxed_in": "r²SCAN", "starting_structure": "a calculated one from the Alexandria database"}, "values": {"unscreened_plasma_energy_of_free_electrons_eV": 5.04, "least_unscreened_plasma_energy_over_polarisations_eV": 3.86, "polarisation_of_plasmon_and_onset": "in the direction in which the crystal conducts best", "lowest_plasmon_eV": 11.83, "interband_onset_eV": null, "reflectance_percent": {"450 nm": 38, "550 nm": 66, "633 nm": 71, "650 nm": 71}, "permittivity_at_633_nm": {"ε1": -11, "ε2": 10}, "interband_ε2": {"0.5 eV": 69, "0.75 eV": 52, "1 eV": 37, "1.25 eV": 24, "1.5 eV": 16, "2 eV": 9.2, "3 eV": 7.3, "5 eV": 5.6}, "plasmonic_quality_−ε1/ε2_at_633_nm": 1.1, "colour_CIELAB": {"L*": 84, "a*": -3, "b*": 25, "C*": 25}, "sunlight_absorbed_by_an_opaque_piece_percent": 33, "daylight_through_a_10_nm_film_percent": 45, "width_of_hyperbolic_range_eV": 0.0, "absorption_of_a_small_sphere_in_water_um2_per_um3": {"400 to 700 nm": 31, "700 to 1350 nm": 4.3}, "mean_interband_ε2_from_800_to_2500_nm": 37}, "ground_state": {"method": "r²SCAN", "program": "dft", "energy_above_hull_meV_per_atom": 56, "magnetic_order": "none"}, "notes_on_the_results": {"notes": ["The free electrons' plasma energy is 5.04 eV (5.6 along b, 5.4 at 23° from c and 3.9 at 48° from a). The plasmon is given for light polarised in the direction in which the crystal conducts best. That polarisation's ε₁ first rises through zero at 3.06 eV, but with an ε₂ of 6.2 that is too damped to count as a plasmon. The lowest zero that is sharp, or has little loss, is the plasmon at 11.83 eV.", "Up to 8 eV, the mean ε₂ of the transitions between bands has local peaks of 7.6 at 3.8 eV and 7.5 at 5.4 eV. For light polarised in the direction in which the crystal conducts best, the ε₂ of the transitions between bands is already over 1 at 0.3 eV, the lowest energy that is looked at, so no onset is given. A clear window, in which it stays under 1 just above the plasmon, is looked for only where the plasmon lies under 5 eV.", "At 633 nm, by axis, ε is −13 + 8.2i along b, −13 + 7.7i at 23° from c and −5.8 + 14i at 48° from a. Depending on the polarisation, the reflectance runs from 58 to 77%, a contrast of 19 points.", "Between 0.5 and 5 eV, a small sphere of it in water absorbs with its most prominent peak at 2.48 eV, where its cross-section for each volume is 54 μm² per μm³ and ε is −3.0 + 3.7i for the polarisation that absorbs most. The sphere's plasmon needs ε₁ near −3.5 and a small ε₂.", "From 2.69 eV to 4.65 eV, ε₁ is negative for one polarisation and positive for another, and that is the widest of several such stretches. But to count as hyperbolic it has to be larger in size than ε₂ in both, and no such range is 0.05 eV wide. Within that stretch it comes nearest at 3.40 eV, where ε is −1.5 + 7.0i at 48° from a and 1.5 + 6.7i along b."]}, "run_times": {"this_property": ["r²SCAN single point with independent-particle optics (9 atoms, 375 k-points, 145 bands, k·p interpolation between the k-points): 33 s on 16 vCPUs (AMD EPYC)."]}}